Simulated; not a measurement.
{"material": "amorphous SiO₂/largely crystalline HfO₂ with an oxide layer of 75% W and 25% Ge", "family": "dipole layers between amorphous silica and largely crystalline hafnia", "design": {"dopant": "W", "codopant": "Ge", "share": 25}, "added_cations_1e14_per_cm2": {"Ge": 1.81, "W": 5.44}, "method": "Learned potentials made this structure. NEP89 quenched the two films, and PET-MAD relaxed them, and then, with every mass set to 25 u, melted the middle of the stack at 5000 K, held it at 3200 K for 4.5 ps, cooled it to 1400 K in 9 ps and then to 100 K, and relaxed it. r²SCAN at 500 eV (PAW, Γ point, dipole correction) then relaxed it for up to 12 steps, towards 0.12 eV/Å. Atoms tagged 0 stayed where the potentials put them, and those tagged 2 moved as one body. The undoped stacks' and crystalline oxides' values were calculated beforehand in the DFT code, with the same PAW files. A threshold shift is the vacuum step of a blank, which is the same stack with a layer of HfO₂, less this stack's.", "check_against_measurements": "This method missed its check: for six elements, differences between mean shifts were 0.32 V off, where 0.25 was allowed and predicting no change gives 0.44. That supports a large change's direction, and not its size. The other quantities are unchecked. No measured shift was compared for Ge. No measured shift was compared for W.", "limits": "There is no silicon channel, gate metal or fixed charge, and the layer was put at the interface by hand. The potentials have no explicit long-range electrostatics. PET-MAD's energies favour large dipoles more than r²SCAN's do, so it probably exaggerates differences between layers. The slab's free faces can set its gap. The melt's height is fixed by an assumed volume for each oxide, which the added thickness mostly repeats.", "note": "This is one small glass. Its step scatters from glass to glass by 0.6 to 1.2 V, depending on the layer, so only the mean of many is a prediction. A state's shares are as the DFT code divides it among the atoms, and another division would give other shares.", "zero_of_the_shifts": "The blank only adds HfO₂ to HfO₂, which should shift nothing, yet its vacuum step lies 0.26 ± 0.05 V from that of the stack with no layer, for an unknown cause. So the zero of these shifts is unsure by about that much, and those from the blank were mostly more negative than the measured ones.", "threshold_shift_of_all_cells_V": {"mean": -0.291, "standard_error": 0.09, "cells": 120, "mean_from_the_stack_with_no_layer": -0.028}, "r2SCAN": {"vacuum_step_hafnia_less_silica_eV": -2.008, "slab_gap_eV": 3.126, "highest_filled_state_shares": {"Si": 0.02, "O": 0.96, "Hf": 0.01, "W": 0.02, "Ge": 0.0}, "lowest_empty_state_shares": {"Si": 0.0, "O": 0.4, "Hf": 0.02, "W": 0.58, "Ge": 0.01}, "threshold_shift_V": 0.464, "largest_force_left_eV_per_angstrom": 0.114, "dopants": {"Ge": {"effective_coordination_number": 4.43, "oxygen_bond_angstrom": 1.797, "share_of_its_oxygens_on_Si": 0.11, "share_of_its_oxygens_on_Hf": 0.67}, "W": {"effective_coordination_number": 4.53, "oxygen_bond_angstrom": 1.831, "share_of_its_oxygens_on_Si": 0.11, "share_of_its_oxygens_on_Hf": 0.59}}, "Si_O_Si_bridges": 46, "oxygens_on_one_Si": 4, "O_O_bonds": 0}, "structure_from_the_learned_potentials": {"cell_angstrom": [10.5, 10.5, 30.0], "elements": "Si O Si Si Si O O O O Si O O Si O O O O O Si O O Si O O Si Si O Si O Si O O O O Si O O Si O Si O O O Si Si O Si Si Si O Si O O O Si O O O O O O O O Si O O O O O Si O O Hf O Hf O O O O O O Hf O O O Hf Hf O Hf O O Hf Hf Hf O O Hf O Hf O O Hf Hf Hf O Hf O O O Hf O O Hf Hf Hf O O O O O O Hf O O Hf O O O O O O O O O O Hf O O Hf Hf O O O O O O W O O Ge W O W O Ge W O O O O O O O O W O O O O O O O O W", "tags": "000010011100010000011100110110011101101110000110110000111001101111001000221212122212212122222111211121122122221122122121122111222221111112111111111111111111111111111111111111", "positions_angstrom": [[8.664, 9.329, 6.096], [10.185, 8.838, 6.035], [7.684, 6.596, 5.949], [7.259, 2.282, 8.375], [8.898, 8.414, 11.02], [2.057, 10.131, 6.017], [5.978, 1.662, 7.581], [2.64, 5.449, 11.027], [3.864, 7.646, 11.722], [2.754, 2.352, 8.978], [9.453, 3.037, 5.102], [3.985, 9.291, 7.492], [4.941, 5.082, 6.122], [10.374, 0.042, 9.327], [10.035, 4.465, 7.351], [1.264, 8.725, 8.081], [8.048, 9.364, 7.616], [1.68, 3.224, 8.148], [7.469, 8.053, 8.416], [3.489, 10.185, 12.553], [3.565, 7.274, 9.226], [2.286, 0.118, 13.587], [6.226, 5.941, 5.606], [8.746, 0.332, 5.486], [5.217, 4.389, 9.086], [3.82, 6.445, 10.609], [8.416, 2.32, 7.26], [9.204, 0.712, 10.27], [4.092, 3.224, 9.261], [5.539, 1.998, 6.036], [4.389, 0.881, 5.765], [0.404, 6.077, 12.248], [10.316, 8.118, 10.275], [7.894, 1.332, 9.539], [3.386, 0.126, 6.807], [2.113, 1.873, 10.385], [0.446, 4.915, 9.802], [2.026, 5.938, 5.97], [8.762, 10.014, 11.292], [3.498, 9.196, 11.275], [6.695, 3.677, 9.016], [6.88, 1.986, 5.113], [7.811, 8.13, 5.348], [4.512, 8.522, 8.794], [0.859, 4.606, 8.265], [9.96, 1.919, 11.029], [0.991, 2.062, 11.547], [1.22, 8.806, 6.459], [1.119, 5.016, 11.286], [5.099, 5.457, 10.323], [9.922, 4.499, 5.722], [8.8, 5.603, 5.327], [1.813, 5.718, 7.571], [5.887, 7.891, 8.275], [9.754, 6.635, 13.218], [1.105, 3.594, 12.064], [7.67, 10.3, 15.963], [4.932, 5.23, 7.726], [3.539, 5.602, 5.504], [2.037, 9.36, 10.555], [1.198, 0.955, 12.699], [0.9, 5.006, 5.206], [4.593, 9.52, 10.093], [0.788, 9.196, 9.542], [7.753, 8.001, 9.975], [8.7, 7.47, 12.31], [4.967, 3.49, 5.812], [1.839, 7.519, 5.717], [10.249, 7.654, 14.339], [8.409, 1.913, 5.689], [7.998, 6.759, 7.564], [3.024, 1.074, 8.05], [6.199, 5.257, 23.372], [7.311, 3.507, 23.081], [4.623, 0.001, 20.719], [10.032, 0.005, 22.884], [8.222, 3.625, 19.456], [7.642, 1.758, 24.895], [1.125, 0.061, 19.321], [4.833, 1.755, 24.847], [10.031, 3.5, 22.88], [3.535, 0.004, 24.47], [0.869, 7.064, 19.438], [2.063, 0.004, 23.078], [7.313, 0.009, 23.082], [2.007, 8.762, 19.534], [0.948, 1.754, 23.361], [2.104, 6.598, 15.047], [0.949, 8.754, 23.363], [2.391, 8.755, 24.893], [2.39, 1.757, 24.887], [8.787, 3.504, 24.468], [0.949, 5.253, 23.362], [9.777, 3.509, 20.836], [8.649, 1.704, 21.041], [8.572, 8.79, 20.319], [6.2, 8.759, 23.37], [3.436, 5.376, 21.076], [9.807, 7.03, 20.714], [5.552, 2.732, 18.987], [4.783, 0.007, 22.887], [4.498, 7.06, 20.85], [1.948, 5.275, 19.649], [8.786, 0.007, 24.47], [7.644, 5.256, 24.898], [1.924, 2.014, 19.064], [10.085, 1.755, 24.84], [4.834, 5.256, 24.846], [2.061, 7.004, 23.08], [6.197, 1.758, 23.371], [0.631, 3.609, 19.301], [4.327, 4.336, 16.022], [3.536, 7.004, 24.472], [3.533, 3.504, 24.47], [10.001, 0.151, 20.655], [10.03, 7.003, 22.88], [4.833, 8.754, 24.843], [3.31, 8.77, 21.116], [2.39, 5.254, 24.892], [3.49, 7.145, 19.065], [5.87, 1.734, 21.244], [8.789, 7.005, 24.471], [7.643, 8.761, 24.897], [0.664, 1.812, 21.167], [4.555, 3.369, 20.71], [6.031, 4.859, 20.973], [4.782, 7.005, 22.887], [10.085, 5.253, 24.837], [4.782, 3.505, 22.888], [2.062, 3.506, 23.075], [10.085, 8.75, 24.839], [5.973, 8.349, 18.067], [0.528, 8.825, 21.189], [5.874, 8.828, 21.256], [3.34, 1.533, 20.54], [9.23, 0.977, 16.813], [3.15, 3.688, 19.311], [7.311, 7.008, 23.087], [7.326, 1.714, 19.464], [5.73, 3.217, 17.012], [10.304, 9.804, 16.212], [8.647, 6.49, 18.989], [7.497, 2.086, 17.4], [6.365, 10.417, 19.455], [0.681, 1.747, 17.062], [9.237, 2.364, 15.184], [8.736, 4.101, 15.303], [9.423, 4.676, 16.742], [4.735, 9.397, 15.958], [6.907, 8.713, 19.689], [6.04, 0.036, 15.265], [6.182, 10.315, 13.59], [0.761, 8.329, 15.796], [6.39, 6.97, 19.975], [2.105, 2.092, 16.039], [4.226, 8.336, 17.445], [0.047, 7.236, 16.899], [0.643, 5.263, 21.246], [1.981, 5.388, 17.575], [2.787, 1.207, 14.709], [9.066, 5.3, 13.908], [9.062, 0.602, 18.796], [4.134, 6.783, 16.597], [2.295, 8.646, 17.143], [7.387, 5.336, 19.543], [3.199, 2.016, 17.394], [6.447, 4.943, 18.065], [1.819, 3.749, 15.382], [6.986, 4.084, 15.542], [8.644, 5.337, 21.161], [5.5, 1.703, 15.591], [1.766, 9.343, 14.368], [3.827, 9.709, 18.852], [2.74, 5.254, 16.016]]}, "structure_after_r2SCAN": {"cell_angstrom": [10.5, 10.5, 30.0], "elements": "Si O Si Si Si O O O O Si O O Si O O O O O Si O O Si O O Si Si O Si O Si O O O O Si O O Si O Si O O O Si Si O Si Si Si O Si O O O Si O O O O O O O O Si O O O O O Si O O Hf O Hf O O O O O O Hf O O O Hf Hf O Hf O O Hf Hf Hf O O Hf O Hf O O Hf Hf Hf O Hf O O O Hf O O Hf Hf Hf O O O O O O Hf O O Hf O O O O O O O O O O Hf O O Hf Hf O O O O O O W O O Ge W O W O Ge W O O O O O O O O W O O O O O O O O W", "tags": "000010011100010000011100110110011101101110000110110000111001101111001000221212122212212122222111211121122122221122122121122111222221111112111111111111111111111111111111111111", "positions_angstrom": [[8.664, 9.329, 6.096], [10.185, 8.838, 6.035], [7.684, 6.596, 5.949], [7.259, 2.282, 8.375], [8.922, 8.445, 10.995], [2.057, 10.131, 6.017], [5.978, 1.662, 7.581], [2.718, 5.379, 10.962], [3.855, 7.646, 11.707], [2.77, 2.366, 8.97], [9.453, 3.037, 5.102], [3.985, 9.291, 7.492], [4.941, 5.082, 6.122], [10.399, 0.084, 9.318], [10.035, 4.465, 7.351], [1.264, 8.725, 8.081], [8.048, 9.364, 7.616], [1.68, 3.224, 8.148], [7.469, 8.053, 8.416], [3.579, 10.245, 12.473], [3.565, 7.274, 9.222], [2.44, 0.254, 13.525], [6.226, 5.941, 5.606], [8.746, 0.332, 5.486], [5.236, 4.394, 9.08], [3.856, 6.44, 10.592], [8.416, 2.32, 7.26], [9.225, 0.742, 10.263], [4.115, 3.225, 9.251], [5.539, 1.998, 6.036], [4.389, 0.881, 5.765], [0.603, 6.251, 12.17], [10.324, 8.152, 10.236], [7.906, 1.35, 9.544], [3.386, 0.126, 6.807], [2.126, 1.936, 10.392], [0.454, 4.948, 9.797], [2.026, 5.938, 5.97], [8.783, 10.038, 11.274], [3.516, 9.203, 11.248], [6.712, 3.685, 9.005], [6.88, 1.986, 5.113], [7.811, 8.13, 5.348], [4.512, 8.522, 8.794], [0.859, 4.606, 8.265], [9.975, 1.938, 11.046], [1.005, 2.133, 11.547], [1.22, 8.806, 6.459], [1.174, 5.068, 11.252], [5.154, 5.478, 10.308], [9.922, 4.499, 5.722], [8.8, 5.603, 5.327], [1.813, 5.718, 7.571], [5.887, 7.891, 8.275], [9.96, 6.769, 13.168], [1.069, 3.671, 12.066], [7.93, 10.482, 15.739], [4.932, 5.23, 7.726], [3.539, 5.602, 5.504], [2.049, 9.39, 10.549], [1.274, 1.051, 12.712], [0.9, 5.006, 5.206], [4.618, 9.516, 10.08], [0.803, 9.231, 9.528], [7.763, 8.0, 9.979], [8.811, 7.535, 12.321], [4.967, 3.49, 5.812], [1.839, 7.519, 5.717], [10.461, 7.8, 14.278], [8.409, 1.913, 5.689], [7.998, 6.759, 7.564], [3.024, 1.074, 8.05], [6.442, 5.399, 23.23], [7.553, 3.649, 22.94], [4.892, 0.146, 20.569], [10.275, 0.146, 22.742], [8.505, 3.77, 19.324], [7.884, 1.9, 24.754], [1.41, 0.201, 19.201], [5.075, 1.896, 24.706], [10.274, 3.642, 22.738], [3.777, 0.146, 24.329], [1.18, 7.192, 19.326], [2.305, 0.145, 22.937], [7.555, 0.151, 22.94], [2.288, 8.905, 19.378], [1.19, 1.896, 23.219], [2.327, 6.748, 14.926], [1.192, 8.896, 23.222], [2.633, 8.897, 24.752], [2.632, 1.899, 24.745], [9.03, 3.646, 24.327], [1.192, 5.395, 23.22], [10.05, 3.635, 20.696], [8.917, 1.842, 20.911], [8.85, 8.936, 20.172], [6.442, 8.9, 23.228], [3.695, 5.524, 20.924], [10.094, 7.174, 20.574], [5.83, 2.891, 18.854], [5.026, 0.149, 22.746], [4.785, 7.187, 20.699], [2.212, 5.386, 19.513], [9.029, 0.148, 24.329], [7.886, 5.397, 24.756], [2.208, 2.144, 18.906], [10.327, 1.897, 24.698], [5.076, 5.398, 24.705], [2.304, 7.146, 22.938], [6.439, 1.899, 23.229], [0.905, 3.729, 19.154], [4.639, 4.525, 15.881], [3.778, 7.145, 24.33], [3.775, 3.646, 24.329], [10.27, 0.291, 20.51], [10.272, 7.145, 22.738], [5.076, 8.896, 24.702], [3.588, 8.9, 20.96], [2.633, 5.396, 24.751], [3.838, 7.32, 18.902], [6.134, 1.875, 21.106], [9.032, 7.147, 24.33], [7.886, 8.903, 24.756], [0.928, 1.956, 21.034], [4.825, 3.504, 20.565], [6.285, 5.022, 20.839], [5.024, 7.147, 22.745], [10.328, 5.394, 24.695], [5.024, 3.646, 22.747], [2.305, 3.648, 22.934], [10.328, 8.892, 24.698], [6.267, 8.494, 17.93], [0.789, 8.962, 21.05], [6.143, 8.975, 21.114], [3.617, 1.673, 20.396], [9.491, 1.091, 16.668], [3.416, 3.808, 19.184], [7.554, 7.15, 22.946], [7.603, 1.866, 19.322], [6.0, 3.37, 16.872], [10.499, 9.86, 16.23], [8.943, 6.634, 18.856], [7.756, 2.212, 17.262], [6.655, 10.565, 19.326], [0.966, 1.864, 16.91], [9.514, 2.456, 15.038], [9.038, 4.194, 15.214], [9.749, 4.718, 16.663], [5.008, 9.601, 15.847], [7.181, 8.861, 19.557], [6.284, 0.223, 15.076], [6.36, 10.497, 13.396], [0.991, 8.425, 15.749], [6.693, 7.121, 19.859], [2.38, 2.258, 15.895], [4.522, 8.496, 17.315], [0.326, 7.284, 16.831], [0.898, 5.386, 21.105], [2.335, 5.52, 17.449], [3.042, 1.37, 14.562], [9.361, 5.398, 13.844], [9.345, 0.767, 18.666], [4.403, 6.991, 16.389], [2.549, 8.777, 17.063], [7.677, 5.486, 19.419], [3.491, 2.19, 17.238], [6.739, 5.099, 17.942], [2.11, 3.916, 15.256], [7.289, 4.234, 15.453], [8.906, 5.487, 21.035], [5.78, 1.895, 15.409], [1.955, 9.511, 14.377], [4.108, 9.889, 18.702], [3.046, 5.427, 15.868]]}, "run_times": ["melt and quench of 2 cells with the learned potential PET-MAD, 64 runs (174 atoms): 2,269 to 6,109 s each on 4 vCPUs (AMD EPYC, Intel Xeon).", "r²SCAN relaxation, 127 runs (174 atoms): 127 to 1,361 s each on 16 vCPUs (AMD EPYC, Intel Xeon).", "HSE06 single point, 4 runs (174 atoms): 421 to 807 s each on 16 vCPUs (AMD EPYC, Intel Xeon)."]}